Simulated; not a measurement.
{"formula": "BaSrSn2Se4", "space_group": "P2/m", "property": "band gap", "method": {"name": "HSE06, without phonons or spin–orbit coupling, but for the values that name the coupling", "program": "dft", "known_error": "In our tests on 150 semiconductors to which it gave 1 to 4 eV, HSE06 missed the measured gap by 0.3 eV on average, and was up to about 1 eV too narrow in ionic ones."}, "notes": ["The change that spin–orbit coupling makes to the gap is from HSE06 made self-consistent with it.", "In our tests on 16 gaps under 4 eV, HSE06 with the coupling was 0.2 eV narrower than measured on average, and it can be 1 eV narrower in an ionic crystal.", "Coordinates of k are in the reciprocal axes of the conventional cell."], "structure": {"cell": {"a": 7.642, "b": 4.406, "c": 7.652, "beta": 109.38}, "sites": [["Ba", "1a", 0, 0, 0], ["Sr", "1e", 0.5, 0.5, 0], ["Sn", "1f", 0, 0.5, 0.5], ["Sn", "1g", 0.5, 0, 0.5], ["Se", "2m", 0.2537, 0, 0.74], ["Se", "2n", 0.2622, 0.5, 0.2644]], "relaxed_in": "r²SCAN+rVV10", "starting_structure": "a calculated one from the Alexandria database"}, "values": {"band_gap_eV": 1.55, "gap_type": "direct", "valence_top_at": "zone-boundary point k = (0, 0, 0.5)", "conduction_bottom_at": "zone-boundary point k = (0, 0, 0.5)", "least_direct_gap_eV": 1.55, "band_gap_with_spin_orbit_eV": 1.5, "least_direct_gap_with_spin_orbit_eV": 1.5}, "ground_state": {"method": "r²SCAN+rVV10", "program": "dft", "energy_above_hull_meV_per_atom": 104, "band_gap_eV": 1.25, "band_gap_with_spin_orbit_eV": 1.2, "magnetic_order": "none"}, "run_times": {"this_property": ["HSE06 single point with band energies (8 atoms, 54 k-points, bands at 6 k-points): 21 s on 16 vCPUs (AMD EPYC).", "HSE06 single point (8 atoms, 16 k-points): 9 s on 16 vCPUs (AMD EPYC).", "HSE06+SOC single point (8 atoms, 16 k-points): 43 s on 16 vCPUs (AMD EPYC).", "Together these used 19 vCPU-minutes."]}}